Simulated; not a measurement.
{"series": "A free film of antipolar orthorhombic (Pbca) Hf0.5Zr0.5O2 with (211) faces, 5 layers of cations thick, at its crystal's own lattice, with n × (H2O taken up) on each face of the cell", "what_changes": "the number n", "about": "These values are gathered from the members' own records, and the series may have further members that aren't given here. A pair of members is compared in the methods that have both. The methods disagree on it if two put it in opposite orders, each by more than any stated margin, and it's otherwise too close to tell if one is within that margin. Signs are counted likewise. A percentage is null where the mean size is within the margin. Agreement between methods doesn't show that they're right.", "quantities": [{"quantity": "the mean surface energy of its two faces, against free H2O at 0 K, in J/m²", "methods_and_checks": ["Single points, in VASP unless another code is named, on r²SCAN+rVV10 structures that the learned potential PET-MAD searched, at 0 K with static nuclei. One-shot HSE06 is HSE06's energy and levels on r²SCAN+rVV10's orbitals, without self-consistency. r²SCAN+rVV10's adsorption energies of water, with no vibrations, against 10 heats measured on oxides' powders: 39% off on average (our mark is 25%), and 10 are too large in size; the changes between them are 59% off (mark 50%), and 26 of 33 go the right way. This missed our marks. r²SCAN+rVV10's adsorption energies of water and ammonia, with no vibrations, against 6 from thermal desorption off single faces of TiO2 and MgO: 24% off on average (our mark is 25%), and 5 are too large in size; the changes between them are 40% off (mark 50%), and 6 of 6 go the right way. This met our marks. r²SCAN+rVV10's surface energies with water, against 7 measured on powders: 62% off on average (our mark is 25%), and 0 are too large in size; the changes between them are 92% off (mark 50%), and 13 of 17 go the right way. This missed our marks. A search with twice the effort, from another seed, found a lower form, by over 0.02 J/m², in 3 of 34 films with an ending or moved ions that keep their phase. The largest gain was 0.09 J/m², or 8% of their mean surface energy. The records give the forms so found, but a film with no such start may have missed as much."], "members": [{"member": "n = 4", "r²SCAN+rVV10": 0.472, "r²SCAN": 0.335, "PBEsol": 0.282, "LDA": 0.225, "one-shot HSE06": 0.359}, {"member": "n = 8", "note": "Some of its molecules are on no cation, and its levels depend on how those are turned, so they aren't compared.", "r²SCAN+rVV10": -0.263, "r²SCAN": -0.297, "PBEsol": -0.372, "LDA": -0.709}], "agreement": {"margin": 0.02, "all methods": {"on_each_member's_sign": {"agree": 2, "disagree": 0}, "on_each_pair's_order": {"agree": 1, "disagree": 0}}, "r²SCAN against r²SCAN+rVV10": {"on_each_member's_sign": {"agree": 2, "disagree": 0}, "on_each_pair's_order": {"agree": 1, "disagree": 0}, "mean_difference": -0.0855, "mean_absolute_difference_as_percent_of_the_mean_size": 23.3, "mean_absolute_difference_in_changes_between_members_as_percent_of_their_mean_size": 14.0}, "PBEsol against r²SCAN+rVV10": {"on_each_member's_sign": {"agree": 2, "disagree": 0}, "on_each_pair's_order": {"agree": 1, "disagree": 0}, "mean_difference": -0.149, "mean_absolute_difference_as_percent_of_the_mean_size": 40.7, "mean_absolute_difference_in_changes_between_members_as_percent_of_their_mean_size": 11.0}, "LDA against r²SCAN+rVV10": {"on_each_member's_sign": {"agree": 2, "disagree": 0}, "on_each_pair's_order": {"agree": 1, "disagree": 0}, "mean_difference": -0.346, "mean_absolute_difference_as_percent_of_the_mean_size": 94.3, "mean_absolute_difference_in_changes_between_members_as_percent_of_their_mean_size": 27.1}}}, {"quantity": "the film's energy over the compound's usual crystal, against free H2O at 0 K, in meV per cation", "methods_and_checks": ["Single points, in VASP unless another code is named, on r²SCAN+rVV10 structures that the learned potential PET-MAD searched, at 0 K with static nuclei. One-shot HSE06 is HSE06's energy and levels on r²SCAN+rVV10's orbitals, without self-consistency. r²SCAN+rVV10's adsorption energies of water, with no vibrations, against 10 heats measured on oxides' powders: 39% off on average (our mark is 25%), and 10 are too large in size; the changes between them are 59% off (mark 50%), and 26 of 33 go the right way. This missed our marks. r²SCAN+rVV10's adsorption energies of water and ammonia, with no vibrations, against 6 from thermal desorption off single faces of TiO2 and MgO: 24% off on average (our mark is 25%), and 5 are too large in size; the changes between them are 40% off (mark 50%), and 6 of 6 go the right way. This met our marks. r²SCAN+rVV10's surface energies with water, against 7 measured on powders: 62% off on average (our mark is 25%), and 0 are too large in size; the changes between them are 92% off (mark 50%), and 13 of 17 go the right way. This missed our marks. A search with twice the effort, from another seed, found a lower form, by over 0.02 J/m², in 3 of 34 films with an ending or moved ions that keep their phase. The largest gain was 0.09 J/m², or 8% of their mean surface energy. The records give the forms so found, but a film with no such start may have missed as much."], "members": [{"member": "n = 4", "r²SCAN+rVV10": 154.5, "r²SCAN": 135.4, "PBEsol": 120.3, "LDA": 90.3, "one-shot HSE06": 155.9}, {"member": "n = 8", "note": "Some of its molecules are on no cation, and its levels depend on how those are turned, so they aren't compared.", "r²SCAN+rVV10": -52.6, "r²SCAN": -42.6, "PBEsol": -64.0, "LDA": -172.9}], "agreement": {"margin": 3.0, "all methods": {"on_each_member's_sign": {"agree": 2, "disagree": 0}, "on_each_pair's_order": {"agree": 1, "disagree": 0}}, "r²SCAN against r²SCAN+rVV10": {"on_each_member's_sign": {"agree": 2, "disagree": 0}, "on_each_pair's_order": {"agree": 1, "disagree": 0}, "mean_difference": -4.55, "mean_absolute_difference_as_percent_of_the_mean_size": 14.1, "mean_absolute_difference_in_changes_between_members_as_percent_of_their_mean_size": 14.1}, "PBEsol against r²SCAN+rVV10": {"on_each_member's_sign": {"agree": 2, "disagree": 0}, "on_each_pair's_order": {"agree": 1, "disagree": 0}, "mean_difference": -22.8, "mean_absolute_difference_as_percent_of_the_mean_size": 22.0, "mean_absolute_difference_in_changes_between_members_as_percent_of_their_mean_size": 11.0}, "LDA against r²SCAN+rVV10": {"on_each_member's_sign": {"agree": 2, "disagree": 0}, "on_each_pair's_order": {"agree": 1, "disagree": 0}, "mean_difference": -92.2, "mean_absolute_difference_as_percent_of_the_mean_size": 89.1, "mean_absolute_difference_in_changes_between_members_as_percent_of_their_mean_size": 27.1}}}, {"quantity": "the energy of the change from the bare film, against free H2O at 0 K, in eV for each (H2O taken up)", "methods_and_checks": ["Single points, in VASP unless another code is named, on r²SCAN+rVV10 structures that the learned potential PET-MAD searched, at 0 K with static nuclei. One-shot HSE06 is HSE06's energy and levels on r²SCAN+rVV10's orbitals, without self-consistency. r²SCAN+rVV10's adsorption energies of water, with no vibrations, against 10 heats measured on oxides' powders: 39% off on average (our mark is 25%), and 10 are too large in size; the changes between them are 59% off (mark 50%), and 26 of 33 go the right way. This missed our marks. r²SCAN+rVV10's adsorption energies of water and ammonia, with no vibrations, against 6 from thermal desorption off single faces of TiO2 and MgO: 24% off on average (our mark is 25%), and 5 are too large in size; the changes between them are 40% off (mark 50%), and 6 of 6 go the right way. This met our marks. r²SCAN+rVV10's surface energies with water, against 7 measured on powders: 62% off on average (our mark is 25%), and 0 are too large in size; the changes between them are 92% off (mark 50%), and 13 of 17 go the right way. This missed our marks. A search with twice the effort, from another seed, found a lower form, by over 0.02 J/m², in 3 of 34 films with an ending or moved ions that keep their phase. The largest gain was 0.09 J/m², or 8% of their mean surface energy. The records give the forms so found, but a film with no such start may have missed as much."], "members": [{"member": "n = 4", "r²SCAN+rVV10": -1.529, "r²SCAN": -1.367, "PBEsol": -1.353, "LDA": -1.78, "one-shot HSE06": -1.173}, {"member": "n = 8", "note": "Some of its molecules are on no cation, and its levels depend on how those are turned, so they aren't compared.", "r²SCAN+rVV10": -1.282, "r²SCAN": -1.129, "PBEsol": -1.137, "LDA": -1.548}], "agreement": {"margin": 0.03, "all methods": {"on_each_member's_sign": {"agree": 2, "disagree": 0}, "on_each_pair's_order": {"agree": 1, "disagree": 0}}, "r²SCAN against r²SCAN+rVV10": {"on_each_member's_sign": {"agree": 2, "disagree": 0}, "on_each_pair's_order": {"agree": 1, "disagree": 0}, "mean_difference": 0.157, "mean_absolute_difference_as_percent_of_the_mean_size": 11.2, "mean_absolute_difference_in_changes_between_members_as_percent_of_their_mean_size": 3.6}, "PBEsol against r²SCAN+rVV10": {"on_each_member's_sign": {"agree": 2, "disagree": 0}, "on_each_pair's_order": {"agree": 1, "disagree": 0}, "mean_difference": 0.16, "mean_absolute_difference_as_percent_of_the_mean_size": 11.4, "mean_absolute_difference_in_changes_between_members_as_percent_of_their_mean_size": 12.6}, "LDA against r²SCAN+rVV10": {"on_each_member's_sign": {"agree": 2, "disagree": 0}, "on_each_pair's_order": {"agree": 1, "disagree": 0}, "mean_difference": -0.259, "mean_absolute_difference_as_percent_of_the_mean_size": 18.4, "mean_absolute_difference_in_changes_between_members_as_percent_of_their_mean_size": 6.1}}}, {"quantity": "the mean surface stress, in N/m", "methods_and_checks": ["Single points, in VASP unless another code is named, on r²SCAN+rVV10 structures that the learned potential PET-MAD searched, at 0 K with static nuclei. One-shot HSE06 is HSE06's energy and levels on r²SCAN+rVV10's orbitals, without self-consistency. It hasn't been checked against measurements. A search with twice the effort, from another seed, found a lower form, by over 0.02 J/m², in 3 of 34 films with an ending or moved ions that keep their phase. The largest gain was 0.09 J/m², or 8% of their mean surface energy. The records give the forms so found, but a film with no such start may have missed as much."], "members": [{"member": "n = 4", "r²SCAN+rVV10": 2.49}, {"member": "n = 8", "note": "Some of its molecules are on no cation, and its levels depend on how those are turned, so they aren't compared.", "r²SCAN+rVV10": 0.38}]}]}